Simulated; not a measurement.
{"formula": "Na3Tl3MnBr8", "space_group": "R-3m", "property": "relaxed structure and formation energy", "method": {"name": "r²SCAN+U+rVV10 (U = 1.7 eV on Mn)", "program": "our DFT code", "known_error": "On oxides and halides with a U in our tests, it missed measured formation enthalpies by 0.03 eV per atom and volumes by 2% on average. Its competing phases and elements may have used any of our builds. Put on one zero, their energies agreed within 0.13 meV per atom in nine of ten, but about one magnetic run in fifty ended in another state."}, "notes": ["A learned potential took the relaxation's first steps, and DFT finished it. No distortion of lower symmetry was looked for, except any that an order of spins or orbitals brings, so the crystal may be unstable against one.", "The values with spin–orbit coupling rest on a further run, with no atom moved and the spins started along c. All the others leave it out. In our tests on six compounds, our DFT code and VASP differed by 0.01 eV per atom on average in the coupling's effect on the formation energy.", "The hull is built from a list of measured and predicted phases of these elements, in the same method. Most of those were relaxed by a learned potential and then loosely by DFT, which in a few left the potential's cell as it was.", "The energies of the metals with a U, and of O₂, F₂ and Cl₂, each have a shift that is fitted to measured formation enthalpies.", "A label such as Br1 counts that element's sites, in the structure's order.", "The formation energy is relative to bcc Na, hcp Tl, Mn's fitted energy and solid Br₂.", "Our list of phases has no other structure of this formula, so none was compared.", "Its gap is called direct or indirect in the zone of the magnetic cell, which is twice as large as the crystal's primitive cell and folds its bands.", "In our tests on five chlorides and bromides, the gap in r²SCAN with a U was up to 1.5 eV too narrow.", "With spin–orbit coupling a gap in r²SCAN+U+rVV10 is usually too narrow, so it needn't be nearer the real one than the gap without.", "r²SCAN+U+rVV10 can choose the wrong magnetic order, or give one to a crystal that really has none."], "caution": "Some of these results are doubtful; see the notes after them.", "values": {"formation_energy_eV_per_atom": -1.322, "energy_above_hull_meV_per_atom": 39, "band_gap_eV": 3.04, "gap_is_direct": false, "least_direct_gap_eV": 3.36, "density_g_per_cm3": 4.84, "volume_Å3_per_atom": 31.48, "magnetic_order": "antiferromagnetic", "kind_of_order_is_decided_in_this_method": false, "net_moment_μB_per_formula_unit": 0.0, "formation_energy_with_spin_orbit_eV_per_atom": -1.286, "band_gap_with_spin_orbit_eV": 2.85, "dimensions_of_bonding": 3, "is_polar": false, "nearest_neighbours_Å": {"Mn–Br": 2.73, "Na–Br": 2.93, "Tl–Br": 3.28}, "neighbours": {"Na": "6 Br (2 at 2.93 and 4 at 2.96 Å) [NaBr₆ octahedron, angles 80 to 100°]", "Tl": "6 Br (2 at 3.28 and 4 at 3.29 Å) [TlBr₆ octahedron, angles 73 to 107°]", "Mn": "6 Br at 2.73 Å [MnBr₆ octahedron]", "Br1": "3 Na at 2.93 Å and 3 Tl at 3.28 Å", "Br2": "1 Mn at 2.73 Å, 2 Na at 2.96 Å and 2 Tl at 3.29 Å"}, "lowest_mixture_of_other_formulas": [{"formula": "NaBr", "space_group": "Fm-3m", "share_of_atoms": 0.4, "formation_energy_eV_per_atom": -1.8, "structure_is_from": "the Materials Project"}, {"formula": "TlMnBr3", "space_group": "Pnma", "share_of_atoms": 0.333, "formation_energy_eV_per_atom": -1.159, "structure_is_by_analogy": true}, {"formula": "TlBr", "space_group": "Pm-3m", "share_of_atoms": 0.267, "formation_energy_eV_per_atom": -0.954, "structure_is_from": "the Materials Project"}], "energy_above_that_mixture_meV_per_atom": 39}, "structure": {"cell": {"a": 8.428, "c": 23.034}, "sites": [["Na", "9d", 0.5, 0, 0.5], ["Tl", "9e", 0.5, 0, 0], ["Mn", "3b", 0, 0, 0.5], ["Br", "6c", 0, 0, 0.2378], ["Br", "18h", 0.1547, 0.8453, 0.5668]], "relaxed_in": "r²SCAN+U+rVV10 (U = 1.7 eV on Mn)", "before_relaxation": {"source": "a calculated one from the Alexandria database", "space_group": "R-3m", "cell": {"a": 8.683, "c": 23.174}, "sites": [["Na", "9d", 0.5, 0, 0.5], ["Tl", "9e", 0.5, 0, 0], ["Mn", "3b", 0, 0, 0.5], ["Br", "6c", 0, 0, 0.2381], ["Br", "18h", 0.1508, 0.8492, 0.5662]]}}, "notes_on_the_results": {"notes": ["Through its 6 Br, Na shares edges with 4 Na, 4 Tl and 2 Mn, and corners with 6 Tl. Through its 6 Br, Tl shares edges with 4 Na, 4 Tl and 2 Mn, and corners with 6 Na. Through its 6 Br, Mn shares edges with 6 Na and 6 Tl.", "The magnetic order is undecided, since the lowest states are too close to rank with confidence. The spins lie 8.4 Å or more apart and hardly couple, so they would be paramagnetic at all but the lowest temperatures.", "Occupations of the d shells' natural orbitals, out of 1 for each spin, with U = 1.7 eV on Mn: Mn, majority 1.00 × 5 and minority 0.09 × 2, 0.02 × 3.", "Its band edges weren't searched for again with spin–orbit coupling, so its gap with that may be too wide."]}, "run_times": {"relaxation_and_ground_state": ["The learned potential PET-OMat, first guess at the structure, which DFT may not use (15 atoms): 17 s on 4 vCPUs (AMD EPYC).", "Our DFT code, r²SCAN+U+rVV10 single point, 4 runs (15 atoms, spin-polarised): from 9 s (25 k-points, light settings) to 18 s (32 k-points, light settings) on 4 vCPUs (Intel Xeon), summing to 56 s.", "Our DFT code, r²SCAN+U+rVV10 single point, 3 runs (30 atoms, spin-polarised, light settings): from 11 s to 18 s (both of those: 16 k-points) on 16 vCPUs (Intel Xeon), summing to 41 s.", "Our DFT code, r²SCAN+U+rVV10 relaxation, 3 runs (spin-polarised): from 12 s (15 atoms, 108 k-points, 2 steps) to 45 s (30 atoms, 54 k-points, 2 steps) on 16 vCPUs (Intel Xeon), summing to 70 s.", "Our DFT code, r²SCAN+U+rVV10 single point with band energies, 4 runs (30 atoms, spin-polarised): from 28 s (8 k-points, bands at 14 k-points) to 82 s (54 k-points, bands at 50 k-points) on 16 vCPUs (Intel Xeon), summing to 3.7 min.", "Our DFT code, r²SCAN+U+rVV10+SOC single point with band energies (30 atoms, 8 k-points, bands at 14 k-points): 94 s on 16 vCPUs (Intel Xeon).", "Together these used 2.0 vCPU-hours."]}}